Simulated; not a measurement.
{"formula": "Cs2LiH3", "space_group": "Cmcm", "property": "spin–orbit splittings at the band edges", "method": {"name": "r²SCAN with spin–orbit coupling", "program": "dft", "known_error": "In our tests on 11 semiconductors with no atom heavier than tellurium, r²SCAN's split-off energies were typically 5% under the measured ones (in Carrier and Wei, arXiv:cond-mat/0403409), while its gaps are usually too narrow, and its spin splittings have had only one test against measurement (Sakano et al., arXiv:1205.3005)."}, "notes": ["The bands, and so the gap, were made self-consistent with spin–orbit coupling, with no atom moved.", "The crystal has an inversion, which with time reversal keeps every level twofold, so no band's spins are split.", "Coordinates of k are in the reciprocal axes of the conventional cell.", "The remaining notes are on the crystal's structure and ground state.", "The gap in r²SCAN is typically 20 to 30% too narrow, by our tests."], "values": {"r²SCAN_gap_without_the_coupling_eV": 3.44, "r²SCAN_gap_with_the_coupling_eV": 3.44, "valence_top_at": "near k = (0, 0, 0.33)", "conduction_bottom_at": "near k = (0.5, 0.5, 0.46)", "valence_spin_splitting_meV": 0, "valence_spin_splitting_coefficient_α_eV_Å": 0, "conduction_spin_splitting_meV": 0, "conduction_spin_splitting_coefficient_α_eV_Å": 0}, "structure": {"cell": {"a": 13.979, "b": 6.652, "c": 6.26}, "sites": [["Cs", "8g", 0.147, 0.243, 0.25], ["Li", "4c", 0, 0.8288, 0.25], ["H", "4a", 0, 0, 0], ["H", "8g", 0.126, 0.7075, 0.25]], "relaxed_in": "r²SCAN", "starting_structure": "a calculated one from the Alexandria database"}, "ground_state": {"method": "r²SCAN", "program": "dft", "energy_above_hull_meV_per_atom": 23, "magnetic_order": "none"}, "notes_on_the_results": {"notes": ["Without the coupling, neither edge is a threefold level that lies clear of the other bands, so no split-off energy is given."]}, "run_times": {"this_property": ["r²SCAN+SOC single point with band energies (12 atoms, 36 k-points, with a search for the band edges over many further k-points): 11 s on 16 vCPUs (Intel Xeon)."]}}